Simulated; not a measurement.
{"reaction": "Ru(acac)2(CO)2 + NH3 → Ru(NH2)(acac)(CO)2 + Hacac", "what": "Exchange of acac in bis(acetylacetonato)dicarbonylruthenium with NH3, in the gas", "ligands": {"acac": "acetylacetonato", "CO": "carbonyl", "NH2": "amido"}, "about": "Each species is calculated as one uncharged molecule in vacuum, in its lowest form found, whatever its form in a real solid, liquid or vapour. Molecules are chosen to fill series, and some have never been made.", "series": ["Exchange of X in Ru(CO)2X2 with NH3, in the gas"], "method": {"program": "The DFT code, in Gaussian basis sets, with all electrons and scalar relativity (X2C).", "structures": "Shapes, conformers and spins were searched with the learned potential OrbMol-v2. The lowest few of each spin were then relaxed in PBE0-D3(BJ), which also gave the harmonic vibrations. That used x2c-TZVPPall on C and H, and the energies' basis on other atoms.", "energies": "Single points on those structures, each with a search for lower electronic states, in x2c-TZVPPall (quadruple zeta from K on) with added diffuse functions, and with no counterpoise correction. Open shells are unrestricted, and so is a singlet where that lowers it. Each species has the spin that is lowest in ωB97M-V, which is the main method. ωB97M(2) is a double hybrid. Its second-order term can fail badly for a partly filled d shell, above all in the first row.", "CCSD(T)": "On restricted Hartree–Fock orbitals, in x2c-TZVPPall, plus MP2's change on going to x2c-QZVPPall with added diffuse functions. Hf to Hg instead have cc-pwCVTZ-PP and cc-pwCVQZ-PP, with core potentials. The valence is correlated, with any shells just under it, and the rest is frozen. It isn't extrapolated to a complete basis.", "thermal_terms": "An ideal gas at 1 bar, of rigid rotors with PBE0-D3(BJ)'s unscaled harmonic vibrations. The entropy of modes under about 100 cm⁻¹ is damped by Grimme's formula. Only one conformer counts, so entropies and free energies of floppy molecules are rough. All the methods share these terms, and the spin–orbit shift.", "charges_and_bond_orders": "Intrinsic charges and spin populations come from the DFT code's own form of intrinsic atomic orbitals, and bond orders are Wiberg–Mayer indices in similar orbitals.", "spin_orbit_coupling": "Its shift is that of self-consistent two-component PBE0, in a triple-zeta basis with spin–orbit core potentials on heavy atoms. A light degenerate radical has its first-order lowering instead, and a free F, Cl or Br atom has its hydride's shift plus that lowering (an atom's from the DFT code's built-in PBE atom)."}, "check_against_measurements": "This reaction counts as unchecked, as the check had too few cases like it. On 30 measured exchange enthalpies (nearly all the mean, per ligand, of replacing all of a centre's halides, methyls or hydrides with HF or water), ωB97M-V is off by a mean of 5 kJ/mol (11%), and passes the marks that were set beforehand.", "check_of_the_search": "Of 139 random reactions that were searched again, with 2.5 times the effort and other random starts, 0 of 263 species and 2 of 32 saddles came out over 4 kJ/mol lower. The largest fall in a barrier was 41 kJ/mol (13%). The reaction enthalpies moved by a mean of 0.1 kJ/mol (0.04%). That leaves out 1 whose repeat hadn't ended.", "products_less_reactants": {"enthalpy_at_298_K_kJ_per_mol": {"ωB97M-V": 146.6, "PBE0-D3(BJ)": 123.9, "r²SCAN-D4": 132.7, "ωB97M(2)": 146.9, "CCSD(T)": 141.4}, "agreement": "The 5 values agree on its sign. They span 23 kJ/mol, or 16% of ωB97M-V's.", "its_parts_kJ_per_mol": {"ωB97M-V electronic energy": 148.5, "spin–orbit shift": 0.0, "PBE0-D3(BJ) zero-point energy": 2.2, "heating to 298 K": -4.0}, "PBE0-D3(BJ)_entropy_at_298_K_J_per_mol_K": 64, "ωB97M-V_Gibbs_energy_at_1_bar_kJ_per_mol": {"298 K": 128, "500 K": 113, "700 K": 98}, "D3(BJ)_dispersion's_part_of_PBE0's_value_kJ_per_mol": 9.8}, "barrier": {"path": "One step, in the reactant's spin, in which one molecule of the co-reactant binds to the centre, and passes a hydrogen to the leaving ligand's donor atom. No other mechanism was searched, and one may be faster. Any complex of the two reactants isn't calculated here. Where a Lewis acid meets a base such as NH3 or H2O, the barrier from their complex can be higher by 100 kJ/mol or more.", "search": "It's the lowest found in 80 tries with the learned potential OrbMol-v2, refined in PBE0-D3(BJ). It was followed downhill to both sides in PBE0-D3(BJ) too.", "check_against_measurements": "This kind of step is unchecked, as the check had no such case. A check on 9 measured activation energies (of β-hydride elimination from alkyls of B, Al and Ga, and of the decay of SiH4, Si2H6 and GeH4) missed its marks, as only 5 gave a saddle in PBE0. With ωB97M-V added for such saddles, 9 of the same cases give one, and ωB97M-V is off by a mean of 10 kJ/mol (6.3%), and most on Si2H6, whose saddle lies under its products. Its changes between like molecules are 83% off, and too few are clear for a verdict.", "notes": ["In enthalpy the saddle lies below the separate products, so parting those takes more than this barrier."], "from_the_separate_reactants_to_the_saddle_without_tunnelling": {"enthalpy_at_298_K_kJ_per_mol": {"ωB97M-V": 97.0, "PBE0-D3(BJ)": 90.5, "r²SCAN-D4": 95.8, "ωB97M(2)": 97.6}, "agreement": "The 4 values agree on its sign. They span 7 kJ/mol, or 7% of ωB97M-V's.", "no_value": {"CCSD(T)": "A run failed, or lacked memory."}, "its_parts_kJ_per_mol": {"ωB97M-V electronic energy": 100.8, "spin–orbit shift": 0.1, "PBE0-D3(BJ) zero-point energy": 0.4, "heating to 298 K": -4.2}, "PBE0-D3(BJ)_entropy_at_298_K_J_per_mol_K": -142, "ωB97M-V_Gibbs_energy_at_1_bar_kJ_per_mol": {"298 K": 139, "500 K": 169, "700 K": 199}, "D3(BJ)_dispersion's_part_of_PBE0's_value_kJ_per_mol": -11.4}, "saddle_in_PBE0-D3(BJ)": {"imaginary_wavenumber_cm⁻¹": 299, "breaking": [{"bond": "N–H", "length_Å": 1.651, "order": 0.22}, {"bond": "Ru–O", "length_Å": 2.228, "order": 0.19}], "forming": [{"bond": "O–H", "length_Å": 1.051, "order": 0.57}, {"bond": "Ru–N", "length_Å": 2.032, "order": 0.66}], "moving_hydrogen's_intrinsic_charge_e": 0.39, "centre's_intrinsic_charge_e": 0.86, "atoms_Å": "Ru 0.000 0.000 0.000; C 2.339 -2.915 0.413; C 2.674 -1.673 1.155; O 2.027 -0.600 0.704; C 3.564 -1.645 2.171; C 3.933 -0.454 2.919; C 4.982 -0.640 3.985; O 3.439 0.642 2.710; H 2.402 -2.740 -0.663; H 1.309 -3.209 0.632; H 3.004 -3.729 0.691; H 4.046 -2.579 2.425; H 5.167 0.305 4.489; H 4.655 -1.389 4.711; H 5.909 -1.009 3.540; C -1.321 -3.870 -1.537; C -1.055 -2.760 -0.563; O -0.443 -1.768 -1.045; C -1.466 -2.919 0.768; C -1.229 -2.031 1.819; C -1.663 -2.407 3.204; O -0.652 -0.906 1.736; H -1.878 -4.692 -1.092; H -1.873 -3.473 -2.390; H -0.369 -4.245 -1.918; H -1.982 -3.836 1.013; H -0.793 -2.396 3.864; H -2.358 -1.653 3.577; H -2.135 -3.386 3.241; C 0.687 0.842 -1.503; O 1.103 1.367 -2.426; C -1.600 0.789 -0.340; O -2.598 1.313 -0.530; N 0.774 1.398 1.255; H 1.996 0.288 1.266; H 0.240 1.431 2.117; H 0.866 2.350 0.928"}}, "rates": {"method": "Transition-state theory for this one path, with no tunnelling or recrossing, for a free precursor molecule in 100 Pa of the co-reactant. It's capped where the step or its reverse would outrun the collisions of hard spheres 5 Å across. Where the two bind by over about 90 kJ/mol, most of the precursor can be held as their complex, and reacts more slowly than this. It's the forward rate alone, in the high-pressure limit, so a small molecule at a reactor's pressure can be far slower, and a surface far faster. The rates aren't checked against measurements, and an error of 10 kJ/mol changes one 8-fold at 300 °C. The methods share their entropies, whose error can be tenfold too, and isn't in the spread.", "200 °C": {"log10_of_the_rate_per_s": {"ωB97M-V": -8.2, "PBE0-D3(BJ)": -7.5, "r²SCAN-D4": -8.1, "ωB97M(2)": -8.3}, "spread_across_methods_in_powers_of_ten": 0.8, "in_ωB97M-V": {"set_by": "the saddle", "ΔH_kJ_per_mol": 97, "log10_of_the_prefactor_of_exp(−ΔH/RT)_per_s": 2.5}}, "300 °C": {"log10_of_the_rate_per_s": {"ωB97M-V": -6.3, "PBE0-D3(BJ)": -5.7, "r²SCAN-D4": -6.2, "ωB97M(2)": -6.4}, "spread_across_methods_in_powers_of_ten": 0.6, "in_ωB97M-V": {"set_by": "the saddle", "ΔH_kJ_per_mol": 98, "log10_of_the_prefactor_of_exp(−ΔH/RT)_per_s": 2.6}}, "400 °C": {"log10_of_the_rate_per_s": {"ωB97M-V": -5.0, "PBE0-D3(BJ)": -4.4, "r²SCAN-D4": -4.9, "ωB97M(2)": -5.0}, "spread_across_methods_in_powers_of_ten": 0.6, "in_ωB97M-V": {"set_by": "the saddle", "ΔH_kJ_per_mol": 99, "log10_of_the_prefactor_of_exp(−ΔH/RT)_per_s": 2.7}}}, "species": [{"species": "Ru(acac)2(CO)2", "name": "bis(acetylacetonato)dicarbonylruthenium", "formula": "C12H14O6Ru", "spin": "singlet", "spins_tried": ["singlet", "triplet", "quintet"], "starts_relaxed": {"by the learned potential": 46, "by DFT, until clearly higher": 5}, "in_PBE0-D3(BJ)": {"bonds_to_the_centre": [{"ligand": "acac", "count": 2, "binds": "by 2 of its 2 possible donor atoms", "distances_Å": {"Ru–O": [2.045, 2.058]}, "sum_of_those_bonds'_orders": 0.73, "ligand's_intrinsic_charge_e": -0.46}, {"ligand": "CO", "count": 2, "distances_Å": {"Ru–C": 1.863}, "bond_order": 1.06, "relaxed_force_constant_N_per_m": 314, "ligand's_intrinsic_charge_e": 0.0}], "angles_degrees": {"C–Ru–C": [90], "C–Ru–O": [91, 93, 176], "O–Ru–O": [84, 91, 174]}, "centre's_charge_e": {"intrinsic": 0.92, "Bader": 1.4}, "dipole_moment_D": 3.62, "highest_filled_level_eV": -6.32, "orbital_gap_eV": 5.09, "zero_point_energy_kJ_per_mol": 644.0, "entropy_at_298_K_J_per_mol_K": 625, "strongest_harmonic_infrared_bands_[cm⁻¹,km/mol]": [[1575, 663], [1644, 716], [1660, 353], [2091, 868], [2153, 812]], "atoms_Å": "Ru 0.000 0.000 0.000; C 3.088 -3.018 -0.146; C 2.350 -1.781 0.269; O 1.302 -1.544 -0.397; C 2.852 -1.009 1.319; C 2.307 0.179 1.815; C 2.997 0.870 2.953; O 1.265 0.771 1.410; H 3.410 -2.909 -1.183; H 2.404 -3.868 -0.110; H 3.953 -3.218 0.481; H 3.757 -1.360 1.792; H 2.311 0.928 3.800; H 3.906 0.357 3.260; H 3.237 1.894 2.662; C -2.576 -2.622 -2.225; C -1.863 -2.018 -1.052; O -1.218 -0.965 -1.329; C -1.968 -2.643 0.194; C -1.372 -2.227 1.387; C -1.613 -3.017 2.638; O -0.623 -1.220 1.536; H -3.169 -3.491 -1.947; H -3.221 -1.870 -2.683; H -1.837 -2.913 -2.974; H -2.574 -3.535 0.237; H -0.651 -3.319 3.058; H -2.098 -2.376 3.376; H -2.228 -3.898 2.464; C 0.692 1.077 -1.353; O 1.113 1.734 -2.183; C -1.277 1.304 0.374; O -2.056 2.101 0.607"}}, {"species": "NH3", "name": "ammonia", "formula": "H3N", "smiles": "N", "spin": "singlet"}, {"species": "Ru(NH2)(acac)(CO)2", "name": "(acetylacetonato)(amido)dicarbonylruthenium", "formula": "C7H9NO4Ru", "spin": "singlet", "spins_tried": ["singlet", "triplet", "quintet"], "starts_relaxed": {"by the learned potential": 46, "by DFT, until clearly higher": 7}, "in_PBE0-D3(BJ)": {"bonds_to_the_centre": [{"ligand": "NH2", "count": 1, "distances_Å": {"Ru–N": 1.931}, "bond_order": 0.87, "relaxed_force_constant_N_per_m": 291, "ligand's_intrinsic_charge_e": -0.32}, {"ligand": "acac", "count": 1, "binds": "by 2 of its 2 possible donor atoms", "distances_Å": {"Ru–O": [2.057, 2.096]}, "sum_of_those_bonds'_orders": 0.64, "ligand's_intrinsic_charge_e": -0.5}, {"ligand": "CO", "count": 1, "distances_Å": {"Ru–C": 1.858}, "bond_order": 1.06, "relaxed_force_constant_N_per_m": 334, "ligand's_intrinsic_charge_e": -0.02}, {"ligand": "CO", "count": 1, "distances_Å": {"Ru–C": 1.807}, "bond_order": 1.26, "relaxed_force_constant_N_per_m": 363, "ligand's_intrinsic_charge_e": -0.03}], "angles_degrees": {"C–Ru–C": [89], "C–Ru–N": [93, 114], "C–Ru–O": [93, 96, 175], "N–Ru–O": [83, 152], "O–Ru–O": [89]}, "centre's_charge_e": {"intrinsic": 0.87, "Bader": 1.24}, "dipole_moment_D": 2.91, "highest_filled_level_eV": -6.25, "orbital_gap_eV": 4.5, "zero_point_energy_kJ_per_mol": 413.9, "entropy_at_298_K_J_per_mol_K": 514, "strongest_harmonic_infrared_bands_[cm⁻¹,km/mol]": [[1448, 167], [1574, 399], [1650, 568], [2066, 931], [2141, 766]], "atoms_Å": "Ru 0.000 0.000 0.000; N -0.002 0.094 -1.929; H 0.355 -0.728 -2.400; H -0.700 0.537 -2.508; C 2.169 -0.021 3.786; C 1.729 -0.445 2.417; O 0.880 0.316 1.875; C 2.284 -1.603 1.855; C 2.092 -2.058 0.552; C 2.861 -3.251 0.072; O 1.324 -1.542 -0.317; H 2.894 -0.705 4.221; H 2.603 0.978 3.727; H 1.295 0.046 4.437; H 2.985 -2.154 2.466; H 2.159 -4.021 -0.252; H 3.518 -3.658 0.838; H 3.452 -2.967 -0.801; C -1.129 1.467 0.157; O -1.832 2.359 0.252; C -1.317 -1.036 0.678; O -2.184 -1.709 1.009"}}, {"species": "Hacac", "name": "acetylacetone (enol)", "formula": "C5H8O2", "smiles": "CC(=O)/C=C(/C)O", "spin": "singlet"}], "run_times": ["search over shapes, conformers and spins, with the learned potential OrbMol-v2, 4 runs (4 to 33 atoms): 11 to 812 s each on 4 vCPUs (AMD EPYC, Intel Xeon).", "PBE0-D3(BJ) relaxations and vibrations, in the DFT code, 2 runs (22 to 33 atoms): 618 to 952 s each on 16 vCPUs (AMD EPYC).", "single points in four functionals, with PBE0's charges and bond orders, in the DFT code, 3 runs (22 to 37 atoms): 127 to 436 s each on 16 vCPUs (AMD EPYC).", "PBE0-D3(BJ) relaxations and vibrations, in the DFT code, 2 runs (4 to 15 atoms): 7 to 47 s each on 4 vCPUs (AMD EPYC).", "single points in four functionals, with PBE0's charges and bond orders, in the DFT code, 2 runs (4 to 15 atoms): 15 to 66 s each on 4 vCPUs (AMD EPYC).", "PBE0 single points without and with spin–orbit coupling, in the DFT code, 2 runs (33 to 37 atoms): 21 to 59 s each on 16 vCPUs (AMD EPYC, Intel Xeon).", "CCSD(T) in a triple-zeta basis, and MP2 in a quadruple-zeta one, in the DFT code, 2 runs (22 to 33 atoms): 47 to 200 s each on one H200.", "PBE0 single points without and with spin–orbit coupling, in the DFT code, 2 runs (4 to 15 atoms): 3 to 7 s each on 4 vCPUs (AMD EPYC).", "CCSD(T) in a triple-zeta basis, and MP2 in a quadruple-zeta one, in the DFT code (4 atoms): 3 s on 4 vCPUs (AMD EPYC).", "PBE0 single points without and with spin–orbit coupling, in the DFT code (22 atoms): 20 s on 8 vCPUs (AMD EPYC).", "CCSD(T) in a triple-zeta basis, and MP2 in a quadruple-zeta one, in the DFT code (15 atoms): 54 s on 16 vCPUs (AMD EPYC).", "search for the saddle point, with the learned potential OrbMol-v2, 2 runs (37 atoms): 1,297 to 2,333 s each on 4 vCPUs (AMD EPYC).", "PBE0-D3(BJ) saddle search and vibrations, in the DFT code (37 atoms): 3,112 s on 16 vCPUs (Intel Xeon).", "CCSD(T), not tried on CPUs once it had given no value on a GPU: 1 s on 4 vCPUs (AMD EPYC)."]}